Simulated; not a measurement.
{"formula": "Ba2SeS", "space_group": "R-3m", "property": "point defect", "of": {"defect": "interstitial Se"}, "method": {"name": "DD-RSH-CAM supercell at one k-point, with the atoms held where r²SCAN+rVV10 left them after a search in PBEsol, and corrected for its size", "program": "VASP 6.6.1, with our DFT code for the band gap and the permittivities, and pydefect 0.10.1 for the correction"}, "notes": ["Charges from +2 to −2 were calculated, in a supercell of 48 atoms whose images lie 12.2 Å apart. There, at one mean-value k-point, away from Γ, VASP relaxed 24 defect structures with PBEsol, and then, with r²SCAN+rVV10, the best at each charge that the defect held. A relaxation stops, often at its first step in the second functional, once it is predicted to gain under 4 meV more in the first or 8 meV in the second, and that gain is counted. One that runs out of steps may have up to 50 meV left. The size correction (after Kumagai and Oba) uses a static permittivity of 12.3 to 12.4 by axis.", "Only its likeliest places were calculated, so a lower one may have been missed. Only the nearest neighbours are listed, so longer bonds may be left out.", "The remaining notes are on the crystal's structure and ground state.", "The gap in r²SCAN+rVV10 is typically 20 to 30% too narrow, by our tests."], "values": {"host_band_gap_eV": 3.59, "stable_charges": [2, 0, -2], "transition_levels": [{"charges": "+2/0", "above_valence_band_eV": 0.99, "below_conduction_band_eV": 2.6}, {"charges": "0/-2", "above_valence_band_eV": 3.18, "below_conduction_band_eV": 0.41}]}, "structure": {"cell": {"a": 4.595, "c": 22.526}, "sites": [["Ba", "6c", 0, 0, 0.2473], ["Se", "3a", 0, 0, 0], ["S", "3b", 0, 0, 0.5]], "relaxed_in": "r²SCAN+rVV10", "starting_structure": "a calculated one from the Alexandria database"}, "ground_state": {"method": "r²SCAN+rVV10", "program": "our DFT code", "energy_above_hull_meV_per_atom": 4, "magnetic_order": "none"}, "notes_on_the_results": {"notes": ["VASP then ran DD-RSH-CAM on six of the defect's structures and on the perfect cell, with the atoms held. Those are the states that were stable in r²SCAN or might become so, and the hybrid hasn't tested any other charge. The valence-band top is the perfect cell's highest level, moved by r²SCAN's step from its k-point to the true top, and the gap of 3.6 eV is DD-RSH-CAM's by our DFT code. DD-RSH-CAM's share of exact exchange falls from 100% at short range to 22% at long range, which is the inverse of the crystal's electronic permittivity, and is half way between at 0.4 Å.", "As the Fermi level rises through the gap, the defect's charge goes from +2 to 0, then −2. (+2/0) lies 0.99 eV above the valence-band top and 2.60 eV below the conduction-band bottom. It takes more than one electron at once (negative U), and there the charge +1 lies 0.14 eV higher. (0/−2) lies 3.18 eV above the valence-band top and 0.41 eV below the conduction-band bottom. It takes more than one electron at once (negative U), and there the charge −1 lies 0.30 eV higher.", "Counting from the valence-band top, the study from r²SCAN+rVV10's energies, in HSE06's gap of 2.9 eV, has (+2/0) at 0.64 eV; (0/−2) at 2.69 eV. That puts (+2/0) 2.27 eV and (0/−2) 0.21 eV below HSE06's conduction-band bottom.", "At a charge of −2, it has 4 Ba at 2.90 Å, 1 Se at 3.26 Å and 3 S at 3.27 Å. At a charge of 0, it has 1 S at 2.36 Å and 1 Se at 2.81 Å. At a charge of +2, it has 3 Se at 2.56 to 2.59 Å and 1 Ba at 2.95 Å, and one Ba atom has moved 0.8 Å away from it."], "on_the_method": {"known_error": "This sort of defect wasn't checked systematically, but donors' levels deeper than 0.1 eV were 0.4 eV from measured ones on average, and anion vacancies' 0.2 eV."}}, "run_times": {"this_property": ["Our DFT code, r²SCAN DFPT permittivity and Born charges with their ground state (4 atoms, 108 k-points, further k-points of its own for the field's response): 26 s on 4 vCPUs (AMD EPYC).", "Our DFT code, RPA@r²SCAN dielectric matrix at one q-point with its ground state (4 atoms, 4 k-points, 1,232 empty bands, 150 eV screening cutoff): 16 s on 16 vCPUs (Intel Xeon).", "Our DFT code, DD-RSH-CAM single point (4 atoms, 64 k-points): 12 s on 16 vCPUs (AMD EPYC).", "Our DFT code, r²SCAN single point, 2 runs (4 atoms): 4 s (64 k-points) and 5 s (256 k-points) on 4 vCPUs (AMD EPYC).", "Our DFT code, r²SCAN single point with band energies, 2 runs (4 atoms, 64 k-points): 5 s (bands at 9 k-points) and 6 s (bands at 48 k-points) on 4 vCPUs (AMD EPYC).", "Our DFT code, HSE06 single point (4 atoms, 64 k-points): 10 s on 16 vCPUs (Intel Xeon).", "Our DFT code, r²SCAN single point with band energies (4 atoms, 196 k-points, bands at 4 k-points): 10 s on 4 vCPUs (Intel Xeon).", "Our DFT code, r²SCAN DFPT Γ-point phonons, permittivity and Born charges with their ground state (4 atoms, 108 k-points, further k-points of its own for the field's response): 57 s on 4 vCPUs (Intel Xeon).", "pydefect, finite-size charge corrections, 34 runs: 2 to 3 s each on 4 vCPUs (AMD EPYC), summing to 79 s.", "Its runs, timed or not, include those on the perfect crystal, and the semilocal search for the defect's structures."]}}